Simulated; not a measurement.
{"formula": "CrB", "space_group": "I4_1/amd", "property": "electric field gradients and quadrupole couplings", "method": {"name": "r²SCAN", "program": "dft", "known_error": "In our tests on 74 crystals, none a known magnet or with a U, 83 quadrupole couplings lay typically 10% from the measured ones, but small ones can be far off, and in four salts with nearly degenerate d orbitals Fe's Mössbauer splittings were mostly 1.6 to 3 times too large."}, "notes": ["The gradients are for atoms at rest. Vzz is the tensor's principal value of largest size. A coupling is the size of eQVzz/h, for the isotope's tabulated quadrupole moment Q (Stone, IAEA, INDC(NDS)-0833, 2021).", "The gradients are those of the magnetic state, whose order, uneven filling of the orbitals or slight distortion can give a site a gradient or an asymmetry that the structure's symmetry forbids. Where it makes a site's atoms differ, the largest is given. An NQR line leaves out the hyperfine field of that order, which would split it."], "caution": "Some of these results are doubtful; see the notes after them.", "values": {"sites": {"Cr": {"Vzz_1e21_V_per_m2": -0.92, "asymmetry": 0.8, "isotope": "53Cr", "quadrupole_coupling_size_MHz": 3.33, "highest_NQR_line_MHz": 1.83}, "B": {"Vzz_1e21_V_per_m2": -0.07, "asymmetry": 0.4, "Vzz_axis": "at right angles to c", "isotope": "11B", "quadrupole_coupling_size_MHz": 0.072, "highest_NQR_line_MHz": 0.037}}}, "structure": {"origin_choice": 2, "cell": {"a": 2.907, "c": 15.594}, "sites": [["Cr", "8e", 0, 0.25, 0.0724], ["B", "8e", 0, 0.25, 0.2174]], "relaxed_in": "r²SCAN", "starting_structure": "a calculated one from the Materials Project"}, "ground_state": {"method": "r²SCAN", "program": "dft", "energy_above_hull_meV_per_atom": 0, "magnetic_order": "antiferromagnetic", "kind_of_order_is_decided_in_this_method": false}, "notes_on_the_results": {"notes": ["By Löwdin's projections, B's p orbital along the axis of Vzz holds 0.90 electrons, and the two across it 0.87 each on average. These counts move charge from anions to cations, so they compare only between sites with like neighbours, and to about 0.03 electron. So small an imbalance says little about the gradient.", "At Cr, a coarser mesh of k-points may change the gradient by up to a quarter, or by 0.04 × 10²¹ V/m² where it is small.", "The remaining notes are on the crystal's structure and ground state.", "The magnetic order is undecided, since the lowest states are too close to rank with confidence. DFT often gives a metal weak moments that the real one lacks, so this one's may not be real."]}, "run_times": {"this_property": ["r²SCAN single point with electric field gradients, 2 runs (16 atoms, spin-polarised): 33 s (672 k-points) and 38 s (1,456 k-points) on 16 vCPUs (AMD EPYC).", "r²SCAN single point (16 atoms, 800 k-points, spin-polarised): 59 s on 16 vCPUs (AMD EPYC).", "Together these used 35 vCPU-minutes."]}}